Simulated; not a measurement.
{"formula": "CrFe5Pt6", "space_group": "Cmmm", "property": "orbital make-up of the electronic states", "method": {"name": "r²SCAN, with Löwdin's projections of the states", "program": "our DFT code", "known_error": "In our tests on 61 crystals, our DFT code and VASP agreed within 0.05 eV on a centre and 1 point on a share nine times in ten, but another choice of orbitals often changes a share by 10 to 60% of itself, and typically moves a centre by 0.1 eV, or by 0.3 for an early metal's d and 0.7 for a metal's p."}, "notes": ["Our DFT code projects the states on free atoms' orbitals, made orthogonal by Löwdin's method, and our own script averages over energy, so counts and shares are approximate.", "A shell's centre is the mean energy of the middle 80% of its filled states, over all its element's atoms, and its marks are the means around their 10% and 90% points. Its count includes its share of the bonds, so a formally empty shell has one too.", "Energies are from the Fermi level, and states are counted down to −12 eV, or −17 for Cr 3d. A shell may have gaps between its marks, so its centre is a mean and needn't be a level. Weight in a distant band can pull a mark far out, and the centre too.", "Densities of states are of both spins, and are converged to about 5%, except beside narrow peaks and in dips. Those at the Fermi level are averaged over about 0.1 eV, so beside a steep edge they take in its tail.", "The rest of the states lies in shells that aren't named, such as most elements' outer s, or in no orbital, as between the atoms. Most metals' empty p shells aren't projected on, so their neighbours' counts and shares take in part of that weight.", "These states are calculated without spin–orbit coupling, which would split Pt 5d.", "The remaining notes are on the crystal's structure and ground state.", "r²SCAN puts the magnetic metals Cr, Fe and Co too low in energy beside many of their compounds, so one that has been made can seem unstable, most of all where that element is among its competing phases.", "r²SCAN can give a metal moments that are too large, or that the real one lacks, and can choose the wrong order."], "values": {"filled_shells": {"Cr 3d": {"electrons_per_atom": 4.9, "centre_eV": -2.46, "lower_mark_eV": -5.4, "upper_mark_eV": -0.7}, "Fe 3d": {"electrons_per_atom": 6.5, "centre_eV": -3.38, "lower_mark_eV": -5.6, "upper_mark_eV": -0.8}, "Pt 5d": {"electrons_per_atom": 9.0, "centre_eV": -3.9, "lower_mark_eV": -6.1, "upper_mark_eV": -1.5}}, "states_at_the_fermi_level_per_eV_per_atom": 0.63, "mean_states_per_eV_per_atom_in_ranges_from_the_fermi_level": {"−1.5 to 0 eV": 0.8, "−0.3 to 0 eV": 0.7, "0 to 0.3 eV": 0.54, "0 to 1.5 eV": 0.86}, "shares_at_the_fermi_level_percent": {"Fe 3d": 52, "Pt 5d": 20, "Cr 3d": 11, "the rest": 17}, "states_at_the_fermi_level_per_eV_per_atom_of_its_element": {"Cr 3d": 0.84, "Fe 3d": 0.79, "Pt 5d": 0.25}}, "structure": {"cell": {"a": 3.856, "b": 11.605, "c": 7.503}, "sites": [["Cr", "2a", 0, 0, 0], ["Fe", "2d", 0, 0, 0.5], ["Fe", "4i", 0, 0.3321, 0], ["Fe", "4j", 0, 0.3308, 0.5], ["Pt", "4l", 0, 0.5, 0.2518], ["Pt", "8n", 0, 0.1666, 0.2491]], "relaxed_in": "r²SCAN", "starting_structure": "a calculated one from the Alexandria database"}, "ground_state": {"method": "r²SCAN", "program": "our DFT code", "energy_above_hull_meV_per_atom": 8, "magnetic_order": "ferrimagnetic"}, "notes_on_the_results": {"notes": ["Within 1.5 eV of the Fermi level the density of states, per eV and atom and averaged over about 0.1 eV, is highest (1.36) at −1.45 eV. Within 1.5 eV of the Fermi level it is lowest (0.53) at +0.25 eV."]}, "run_times": {"this_property": ["Our DFT code, r²SCAN single point with density of states (12 atoms, 500 k-points, 2,916-point k-mesh for the density of states, spin-polarised): 1.9 min on 16 vCPUs (AMD EPYC)."]}}